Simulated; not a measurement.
{"material": "ScSn₂ on SiGe(001)", "family": "metallic compounds on silicon and germanium", "design": {"semiconductor": "SiGe", "face": "(001)", "contact": "ScSn2"}, "name": "ScSn₂ on SiGe(001)", "semiconductor": "SiGe", "semiconductor_face": "(001)", "contact": "ScSn2", "contact_structure": "relaxed from COD 2003934", "contact_space_group": "I4_1/amd", "spin": "none, so any magnetic order is left out", "terminating_element": null, "segregated_element": null, "method": "Periodic cells of alternating semiconductor and contact, each with two interfaces and its own orientation of the contact, which takes the strain. The learned potential PET-MAD chose each cell's endings and arrangement. Our DFT code then relaxed all but the semiconductor's middle in r²SCAN (PAW, 480 eV). A barrier joins r²SCAN's Fermi level to the bulk's HSE06 band edges through the electrostatic potential in that middle, with spin–orbit coupling in the valence edge. It and the interface energy are means of the cell's two interfaces. The interface energy is against the bulk semiconductor and the strained contact, whose strain energy is the learned potential's, at the chemical potentials given, which are in the middle of any range that is left free, and against the pure element for any added atoms. That with no reservoir has each cell at the potentials that favour it least, of those that the two crystals allow. A relaxation has settled once its forces are under 0.12 eV/Å and the next step promises under 0.03 eV, or once they are under 0.35 eV/Å and two steps have gained under 0.03 eV.", "check_against_measurements": {"summary": "This method failed its comparison with measurements on such contacts. Against published barriers of 12 compound contacts on Si and Ge, half of them sputtered nitrides and most with one reading, it was 0.30 eV off (root mean square). The difference between two contacts was 0.36 eV off, which is worse than the 0.26 eV of predicting none, and had the right sign in only 7 of 18 pairs that differ by 0.2 eV or more. Three of the nitrides, including the worst miss, had an amorphous layer at the interface, which the calculation lacks, but it fails without them too. SiGe and interface energies are unchecked. So these values are this method's, and aren't known to be a real contact's.", "properties": {}}, "notes": ["with one cell, the barrier is that of the arrangement found, and another search could give a different one", "every interface is clean and at 0 K; the search lets the outer 3 to 4 Å of each crystal mix, which for a reactive metal can take up most or all of the contact, as that may be only 11 Å thick", "the search is short and can miss the lowest arrangement, and the barriers have no image lowering or band bending", "the k-mesh is shifted to leave out the zone's centre, so states at a band's very edge aren't sampled; a negative barrier means that the Fermi level lies in the band, and its size is rough", "VASP supplied the band edges' small steps from the k-mesh to the true extrema, and the spin–orbit shift", "SiGe is an ordered crystal, which stands for the alloy with equal parts"], "electron_barrier_eV": 0.29, "hole_barrier_eV": 0.74, "hse06_band_gap_eV": 1.03, "interface_energy_J_per_m2": 0.45, "interface_energy_with_no_reservoir_J_per_m2": 0.99, "values_are": "means over the cells", "cells_without_a_result": 0, "barrier_standard_error_eV": 0.14, "barrier_standard_error_is": "from the 0.14 eV by which such a contact's cells usually scatter", "chemical_potentials_against_the_elements_eV": {"Si": 0.01, "Ge": 0.01, "Sc": -0.86, "Sn": -0.42}, "cells": [{"contact_face": "(001)", "contact_strains_percent": [3.4, 3.4], "area_angstrom2": 76.9, "formula": "Ge45Sc30Si40Sn48", "electron_barrier_eV": 0.29, "hole_barrier_eV": 0.74, "interface_energy_J_per_m2": 0.45, "k_mesh": [4, 4, 1], "largest_force_eV_per_angstrom": 0.048, "relaxation_settled": true, "thickest_mixed_layer_angstrom": 0.6, "contact_atoms": 78, "contact_atoms_over_3.6_angstrom_from_the_semiconductors": 60, "structure_from_the_learned_potential": {"lattice_angstrom": [[3.921, 7.841, 0.0], [-7.841, 3.921, 0.0], [-4.014, -0.078, 48.297]], "species": ["Sn", "Sn", "Sn", "Sn", "Sn", "Sn", "Sn", "Sn", "Sc", "Sc", "Sc", "Sc", "Sc", "Ge", "Ge", "Ge", "Ge", "Ge", "Si", "Si", "Si", "Si", "Si", "Ge", "Ge", "Ge", "Ge", "Ge", "Si", "Si", "Si", "Si", "Si", "Ge", "Ge", "Ge", "Ge", "Ge", "Si", "Si", "Si", "Si", "Si", "Ge", "Ge", "Ge", "Ge", "Ge", "Si", "Si", "Si", "Si", "Si", "Ge", "Ge", "Ge", "Ge", "Ge", "Si", "Si", "Si", "Si", "Si", "Ge", "Ge", "Ge", "Ge", "Ge", "Si", "Si", "Si", "Si", "Si", "Ge", "Ge", "Ge", "Ge", "Ge", "Si", "Si", "Si", "Si", "Si", "Ge", "Ge", "Ge", "Ge", "Ge", "Si", "Si", "Si", "Si", "Si", "Sc", "Ge", "Ge", "Ge", "Ge", "Ge", "Sc", "Sc", "Sc", "Sn", "Sn", "Sc", "Sn", "Sn", "Sn", "Sn", "Sn", "Sn", "Sc", "Sc", "Sc", "Sc", "Sn", "Sn", "Sn", "Sn", "Sn", "Sn", "Sn", "Sn", "Sc", "Sc", "Sc", "Sc", "Sn", "Sn", "Sn", "Sn", "Sn", "Sn", "Sn", "Sn", "Sc", "Sc", "Sc", "Sc", "Sn", "Sn", "Sn", "Sn", "Sn", "Sn", "Sn", "Sn", "Sc", "Sc", "Sc", "Sc", "Sn", "Sn", "Sn", "Sn", "Sn", "Sn", "Sn", "Sn", "Sc", "Sc", "Sc", "Sc"], "cartesian_positions_angstrom": [[-0.628, 7.753, -13.838], [-3.309, 4.042, -13.837], [-1.861, 1.377, -13.791], [-0.223, 4.65, -13.81], [-2.073, 10.419, -13.794], [-3.712, 7.145, -13.804], [-6.596, 5.671, -13.717], [2.663, 6.118, -13.717], [1.943, 3.938, -11.653], [-2.02, 7.952, -11.222], [-1.905, 3.834, -11.225], [-5.752, 3.988, -11.181], [1.835, 7.799, -11.181], [-3.953, 9.845, -10.611], [0.036, 1.943, -10.61], [-3.872, 5.924, -10.57], [-0.045, 5.865, -10.576], [0.0, 9.812, -10.539], [-5.86, 5.92, -9.072], [1.944, 5.849, -9.074], [-1.952, 5.882, -9.034], [-1.966, 9.815, -9.026], [-1.946, 1.954, -9.029], [-5.882, 3.952, -7.643], [1.964, 7.816, -7.645], [-5.88, 7.845, -7.627], [-1.951, 7.846, -7.621], [-1.966, 3.919, -7.62], [0.01, 7.845, -6.247], [-3.93, 3.92, -6.246], [-3.919, 7.842, -6.244], [-0.0, 0.001, -6.254], [-0.0, 3.922, -6.243], [-3.921, 1.96, -4.852], [-3.921, 5.881, -4.852], [-3.921, 9.802, -4.852], [0.0, 1.96, -4.852], [0.0, 5.881, -4.852], [1.96, 5.881, -3.465], [-1.96, 1.96, -3.465], [-1.96, 5.881, -3.465], [-1.96, 9.802, -3.465], [-5.881, 5.881, -3.465], [1.96, 7.841, -2.079], [-1.96, 3.921, -2.079], [-1.96, 7.841, -2.079], [-5.881, 3.921, -2.079], [1.96, 3.921, -2.079], [-3.921, 7.841, -0.693], [0.0, 0.0, -0.693], [0.0, 3.921, -0.693], [0.0, 7.841, -0.693], [-3.921, 3.921, -0.693], [-3.921, 9.802, 0.693], [0.0, 1.96, 0.693], [0.0, 5.881, 0.693], [-3.921, 1.96, 0.693], [-3.921, 5.881, 0.693], [-1.96, 5.881, 2.079], [-1.96, 9.802, 2.079], [-5.881, 5.881, 2.079], [1.96, 5.881, 2.079], [-1.96, 1.96, 2.079], [-1.96, 7.841, 3.465], [-5.881, 3.921, 3.465], [1.96, 3.921, 3.465], [1.96, 7.841, 3.465], [-1.96, 3.921, 3.465], [0.0, 3.921, 4.852], [0.0, 7.841, 4.852], [-3.921, 3.921, 4.852], [-3.921, 7.841, 4.852], [0.0, 0.0, 4.852], [-0.014, 5.887, 6.261], [-3.918, 1.957, 6.244], [-3.918, 5.872, 6.248], [-3.919, 9.799, 6.235], [0.006, 1.963, 6.23], [-5.886, 5.863, 7.609], [1.962, 5.908, 7.626], [-1.962, 9.72, 7.623], [-1.945, 2.0, 7.638], [-1.976, 5.885, 7.685], [1.959, 3.926, 8.943], [-5.89, 3.854, 8.928], [1.982, 7.886, 9.026], [-1.977, 7.811, 9.115], [-1.949, 3.935, 9.116], [-4.021, 7.85, 10.439], [-3.833, 11.704, 10.448], [0.136, 3.925, 10.505], [-4.046, 3.896, 10.467], [0.018, 7.81, 10.511], [-1.85, 1.956, 11.224], [-4.437, 5.897, 11.78], [0.825, 1.882, 11.825], [0.64, 5.884, 11.854], [-4.226, 9.789, 11.875], [-0.676, 9.767, 11.847], [-2.223, 8.899, 13.972], [-4.013, 4.814, 14.209], [1.968, 6.673, 14.092], [-2.929, 1.878, 14.135], [-1.13, 5.868, 14.199], [-0.09, 2.94, 14.208], [-6.951, 3.933, 14.46], [-5.015, 7.715, 14.482], [-0.107, 7.808, 16.222], [-4.012, 9.745, 16.482], [-2.051, 3.869, 16.451], [-5.983, 5.819, 16.548], [-4.96, 2.839, 16.929], [-3.059, 6.838, 16.972], [0.86, 4.892, 16.942], [-1.078, 0.905, 16.972], [-2.027, 8.782, 19.28], [1.834, 6.833, 19.283], [-4.047, 4.873, 19.313], [-0.067, 2.898, 19.314], [-1.1, 5.818, 19.238], [-4.988, 7.835, 19.292], [-3.014, 1.961, 19.252], [-6.969, 3.859, 19.289], [-0.1, 7.786, 21.634], [-4.018, 9.751, 21.621], [-2.058, 3.869, 21.625], [-5.98, 5.827, 21.638], [-3.036, 6.812, 22.101], [0.88, 4.853, 22.104], [-4.994, 2.884, 22.104], [-1.082, 0.928, 22.102], [-1.083, 5.824, 24.12], [-4.999, 7.785, 24.119], [-3.038, 1.904, 24.121], [-6.962, 3.864, 24.118], [-2.063, 8.768, 24.597], [1.864, 6.802, 24.596], [-4.023, 4.846, 24.598], [-0.096, 2.883, 24.598], [-5.977, 5.826, 26.947], [-2.056, 3.864, 26.935], [-4.016, 9.746, 26.944], [-0.096, 7.786, 26.926], [-3.033, 6.811, 26.944], [0.885, 4.842, 26.942], [-4.998, 2.888, 26.942], [-1.079, 0.918, 26.944], [-5.023, 7.782, 29.304], [-1.042, 5.798, 29.283], [-6.934, 3.849, 29.303], [-3.075, 1.912, 29.283], [-3.989, 4.87, 29.731], [-0.13, 2.838, 29.734], [-2.064, 8.72, 29.73], [1.865, 6.829, 29.727], [-3.009, 6.792, 31.783], [0.864, 4.807, 31.741], [-4.986, 2.907, 31.742], [-1.119, 0.922, 31.784], [-5.985, 5.816, 32.22], [-2.06, 3.86, 32.29], [-4.02, 9.738, 32.172], [-0.104, 7.778, 32.288]]}, "structure_relaxed_in_r2scan": {"lattice_angstrom": [[3.921, 7.841, 0.0], [-7.841, 3.921, 0.0], [-4.017, -0.074, 48.267]], "species": ["Sn", "Sn", "Sn", "Sn", "Sn", "Sn", "Sn", "Sn", "Sc", "Sc", "Sc", "Sc", "Sc", "Ge", "Ge", "Ge", "Ge", "Ge", "Si", "Si", "Si", "Si", "Si", "Ge", "Ge", "Ge", "Ge", "Ge", "Si", "Si", "Si", "Si", "Si", "Ge", "Ge", "Ge", "Ge", "Ge", "Si", "Si", "Si", "Si", "Si", "Ge", "Ge", "Ge", "Ge", "Ge", "Si", "Si", "Si", "Si", "Si", "Ge", "Ge", "Ge", "Ge", "Ge", "Si", "Si", "Si", "Si", "Si", "Ge", "Ge", "Ge", "Ge", "Ge", "Si", "Si", "Si", "Si", "Si", "Ge", "Ge", "Ge", "Ge", "Ge", "Si", "Si", "Si", "Si", "Si", "Ge", "Ge", "Ge", "Ge", "Ge", "Si", "Si", "Si", "Si", "Si", "Sc", "Ge", "Ge", "Ge", "Ge", "Ge", "Sc", "Sc", "Sc", "Sn", "Sn", "Sc", "Sn", "Sn", "Sn", "Sn", "Sn", "Sn", "Sc", "Sc", "Sc", "Sc", "Sn", "Sn", "Sn", "Sn", "Sn", "Sn", "Sn", "Sn", "Sc", "Sc", "Sc", "Sc", "Sn", "Sn", "Sn", "Sn", "Sn", "Sn", "Sn", "Sn", "Sc", "Sc", "Sc", "Sc", "Sn", "Sn", "Sn", "Sn", "Sn", "Sn", "Sn", "Sn", "Sc", "Sc", "Sc", "Sc", "Sn", "Sn", "Sn", "Sn", "Sn", "Sn", "Sn", "Sn", "Sc", "Sc", "Sc", "Sc"], "cartesian_positions_angstrom": [[-0.631, 7.723, -13.814], [-3.296, 4.069, -13.81], [-1.882, 1.385, -13.793], [-0.206, 4.628, -13.815], [-2.043, 10.407, -13.798], [-3.717, 7.16, -13.821], [-6.575, 5.703, -13.709], [2.649, 6.086, -13.713], [1.974, 3.929, -11.652], [-2.026, 7.972, -11.248], [-1.899, 3.799, -11.249], [-5.746, 3.986, -11.234], [1.82, 7.791, -11.235], [-3.947, 9.854, -10.599], [0.024, 1.923, -10.598], [-3.9, 5.918, -10.524], [-0.025, 5.855, -10.525], [-0.002, 9.807, -10.513], [-5.888, 5.91, -9.05], [1.964, 5.86, -9.051], [-1.966, 5.887, -9.029], [-1.972, 9.81, -8.998], [-1.953, 1.959, -8.997], [-5.885, 3.95, -7.63], [1.963, 7.816, -7.63], [-5.881, 7.844, -7.631], [-1.955, 7.843, -7.613], [-1.967, 3.926, -7.614], [0.007, 7.842, -6.24], [-3.929, 3.921, -6.24], [-3.924, 7.838, -6.241], [-0.0, 0.0, -6.243], [0.002, 3.925, -6.242], [-3.921, 1.96, -4.852], [-3.921, 5.881, -4.852], [-3.921, 9.802, -4.852], [0.0, 1.96, -4.852], [0.0, 5.881, -4.852], [1.96, 5.881, -3.465], [-1.96, 1.96, -3.465], [-1.96, 5.881, -3.465], [-1.96, 9.802, -3.465], [-5.881, 5.881, -3.465], [1.96, 7.841, -2.079], [-1.96, 3.921, -2.079], [-1.96, 7.841, -2.079], [-5.881, 3.921, -2.079], [1.96, 3.921, -2.079], [-3.921, 7.841, -0.693], [0.0, 0.0, -0.693], [0.0, 3.921, -0.693], [0.0, 7.841, -0.693], [-3.921, 3.921, -0.693], [-3.921, 9.802, 0.693], [0.0, 1.96, 0.693], [0.0, 5.881, 0.693], [-3.921, 1.96, 0.693], [-3.921, 5.881, 0.693], [-1.96, 5.881, 2.079], [-1.96, 9.802, 2.079], [-5.881, 5.881, 2.079], [1.96, 5.881, 2.079], [-1.96, 1.96, 2.079], [-1.96, 7.841, 3.465], [-5.881, 3.921, 3.465], [1.96, 3.921, 3.465], [1.96, 7.841, 3.465], [-1.96, 3.921, 3.465], [0.0, 3.921, 4.852], [0.0, 7.841, 4.852], [-3.921, 3.921, 4.852], [-3.921, 7.841, 4.852], [0.0, 0.0, 4.852], [-0.016, 5.889, 6.264], [-3.92, 1.957, 6.246], [-3.917, 5.874, 6.235], [-3.922, 9.8, 6.229], [-0.003, 1.963, 6.223], [-5.886, 5.864, 7.584], [1.967, 5.908, 7.623], [-1.969, 9.734, 7.614], [-1.945, 1.998, 7.632], [-1.986, 5.893, 7.672], [1.964, 3.92, 8.93], [-5.889, 3.87, 8.923], [1.987, 7.894, 9.03], [-1.996, 7.82, 9.097], [-1.955, 3.942, 9.093], [-4.028, 7.852, 10.442], [-3.82, 11.727, 10.448], [0.132, 3.94, 10.465], [-4.048, 3.892, 10.456], [0.005, 7.803, 10.463], [-1.845, 2.001, 11.248], [-4.466, 5.884, 11.776], [0.821, 1.919, 11.84], [0.655, 5.899, 11.82], [-4.277, 9.81, 11.862], [-0.653, 9.73, 11.828], [-2.208, 8.954, 14.008], [-3.996, 4.826, 14.24], [1.978, 6.607, 14.1], [-2.942, 1.855, 14.15], [-1.108, 5.848, 14.221], [-0.099, 2.9, 14.272], [-6.942, 3.938, 14.478], [-4.994, 7.696, 14.479], [-0.099, 7.808, 16.283], [-4.008, 9.75, 16.508], [-2.054, 3.871, 16.508], [-5.973, 5.827, 16.593], [-4.984, 2.863, 16.95], [-3.037, 6.828, 16.976], [0.88, 4.887, 16.954], [-1.081, 0.908, 16.984], [-2.04, 8.777, 19.295], [1.846, 6.803, 19.294], [-4.004, 4.847, 19.324], [-0.109, 2.897, 19.325], [-1.075, 5.832, 19.227], [-4.997, 7.792, 19.279], [-3.036, 1.915, 19.255], [-6.955, 3.873, 19.28], [-0.096, 7.791, 21.632], [-4.016, 9.754, 21.6], [-2.053, 3.877, 21.625], [-5.974, 5.832, 21.616], [-3.031, 6.813, 22.1], [0.883, 4.854, 22.108], [-4.993, 2.886, 22.104], [-1.082, 0.933, 22.098], [-1.08, 5.831, 24.126], [-4.992, 7.784, 24.116], [-3.033, 1.909, 24.125], [-6.963, 3.876, 24.117], [-2.056, 8.778, 24.592], [1.867, 6.805, 24.595], [-4.027, 4.846, 24.601], [-0.088, 2.889, 24.6], [-5.981, 5.821, 26.935], [-2.06, 3.861, 26.936], [-4.018, 9.745, 26.946], [-0.098, 7.783, 26.937], [-3.034, 6.804, 26.919], [0.881, 4.842, 26.93], [-4.997, 2.882, 26.93], [-1.079, 0.924, 26.92], [-5.034, 7.785, 29.266], [-1.04, 5.805, 29.25], [-6.923, 3.856, 29.269], [-3.078, 1.917, 29.255], [-3.982, 4.884, 29.72], [-0.135, 2.836, 29.721], [-2.066, 8.72, 29.723], [1.871, 6.842, 29.72], [-3.016, 6.792, 31.781], [0.874, 4.827, 31.718], [-4.991, 2.895, 31.721], [-1.104, 0.927, 31.78], [-5.982, 5.82, 32.203], [-2.058, 3.86, 32.268], [-4.018, 9.74, 32.174], [-0.1, 7.78, 32.32]]}}], "notes_on_the_results": {"notes": ["the search could add or remove atoms at the chemical potentials given, as if from a reservoir, and the interface energy includes what that gained; had the two crystals been their only source, with pure elements left over, the same cells would give 0.99 J/m², or less if those elements reacted in turn"]}, "run_times": ["structure search with the learned potential PET-MAD (163 atoms): 997 s on 16 vCPUs (AMD EPYC).", "r²SCAN relaxation in our DFT code (163 atoms): 191 s on 16 vCPUs (AMD EPYC).", "r²SCAN single point in our DFT code (163 atoms): 541 s on 60 vCPUs (AMD EPYC)."]}